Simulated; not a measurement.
{"formula": "ZnTiF6", "space_group": "R-3", "property": "point defect", "of": {"defect": "Li on Zn's site"}, "method": {"name": "HSE06 supercell at one k-point, with the atoms held where r²SCAN left them after a search in PBEsol, and corrected for its size", "program": "VASP 6.6.1, with our DFT code for the band gap and the permittivities, and pydefect 0.10.1 for the correction", "known_error": "Only two deep acceptors' levels were checked, which were 0.06 and 0.13 eV deeper than measured; it binds localised holes less deeply than our study in r²SCAN, by up to 2 eV in the widest gaps."}, "notes": ["Charges from +1 to −1 were calculated, in a supercell of 64 atoms whose images lie 10.3 Å apart. There, at one mean-value k-point, away from Γ, VASP relaxed ten defect structures with PBEsol, and then, with r²SCAN, the best at each charge that the defect held. A relaxation stops, often at its first step in the second functional, once it is predicted to gain under 4 meV more in the first or 8 meV in the second, and that gain is counted. One that runs out of steps may have up to 50 meV left. The size correction (after Kumagai and Oba) uses a static permittivity of 8.3 to 9.2 by axis.", "This Li has no valence electron left to give once the defect's charge is −1, so at +1 the further holes are on the host's atoms. Only the nearest neighbours are listed, so longer bonds may be left out.", "The remaining notes are on the crystal's structure and ground state.", "The gap of a halide in r²SCAN is typically 25 to 35% too narrow, by our tests."], "caution": "Some of these results are doubtful; see the notes after them.", "values": {"host_band_gap_eV": 6.54, "stable_charges": null, "transition_levels": [{"charges": "+1/-1", "above_valence_band_eV": null, "below_conduction_band_eV": null}]}, "structure": {"cell": {"a": 5.147, "c": 13.513}, "sites": [["Zn", "3a", 0, 0, 0], ["Ti", "3b", 0, 0, 0.5], ["F", "18f", 0.0135, 0.4004, 0.2468]], "relaxed_in": "r²SCAN", "starting_structure": "a calculated one from the Materials Project"}, "ground_state": {"method": "r²SCAN", "program": "our DFT code", "energy_above_hull_meV_per_atom": 0, "magnetic_order": "none"}, "notes_on_the_results": {"notes": ["VASP then ran HSE06 on three of the defect's structures and on the perfect cell, with the atoms held. Those are the states that were stable in r²SCAN or might become so, and the hybrid hasn't tested any other charge. The valence-band top is the perfect cell's highest level, moved by r²SCAN's step from its k-point to the true top, and the gap of 6.5 eV is HSE06's by our DFT code.", "As the Fermi level rises through the gap, the defect's charge seems to go from +1 to −1. (+1/−1) isn't settled: at a charge of 0, the study in r²SCAN, with self-interaction taken out, traps its hole, and the hybrid binds it less than that study does, and by under 0.6 eV if at all, on a structure from that study. Whatever that state's energy, the charges +1 and −1 cross 0.90 eV above the valence-band top and 5.65 eV below the conduction-band bottom, so the acceptor level is at least that deep. The charge of +1 may not be stable at all, since the state at a charge of 0 may lie lower.", "Counting from the valence-band top, the study from r²SCAN's energies, in the same gap, has (0/−1) at 1.77 eV. That study's energy at a charge of 0 isn't plain r²SCAN's, whose self-interaction tends to spread a carrier. The trapped hole's energy is taken from its orbital, as calculated in the same structure without that carrier.", "At a charge of −1, it has 6 F at 2.00 to 2.03 Å, where Zn had 6 F at 2.01 Å. At a charge of +1, it has 5 F at 1.79 to 2.16 Å, where Zn had 6 F at 2.01 Å (of which 1 F is now 2.26 Å away), and lies 0.6 Å off the site, and one F atom has moved 1.0 Å off its site, and two F have formed a bond of 1.41 Å.", "At a charge of +1, HSE06 leaves a force of 0.9 eV/Å, net of any in the perfect cell, on an atom, so that state might gain up to some tenths of an eV by relaxing. With self-interaction taken out, the study in r²SCAN traps a hole 1.77 eV from the valence-band top, at a charge of 0. Methods can differ by half an eV or more on such a carrier, even on one structure.", "These further numbers aren't settled. A state at a charge of 0 isn't counted, since a carrier is bound less than in r²SCAN with its self-interaction taken out. If it is counted, then by HSE06's own states, at +1, 0 and −1, the metastable (0/−1) lies 0.58 eV above the valence-band top.", "No starting structure put a second hole into the first one's distortion, so a state with two may lie lower than any here, which would deepen its level or add one.", "HSE06 often makes so wide a gap too narrow, by a few tenths of an eV or, in the widest, by over 2 eV, so levels may lie further from one edge or both than is given, and one just inside the true gap may be missed.", "The remaining notes are on the crystal's structure and ground state.", "An estimate puts this formula's other structure higher. It rests on a stored DFT result in ABINIT's r²SCAN, shifted by a fit to the scale of our DFT code's r²SCAN. Only the shift depends on a structure that a learned potential relaxed."]}, "run_times": {"this_property": ["Our DFT code, r²SCAN single point (8 atoms, 98 k-points): 4 s on 4 vCPUs (AMD EPYC).", "Our DFT code, HSE06 single point (8 atoms, 4×4×4 k-mesh): 8 s on 16 vCPUs (AMD EPYC).", "Our DFT code, r²SCAN single point with band energies (8 atoms, 6×6×6 k-mesh, bands at 4 k-points): 6 s on 4 vCPUs (Intel Xeon).", "Our DFT code, r²SCAN DFPT Γ-point phonons, permittivity and Born charges with their ground state (8 atoms, 98 k-points, further k-points of its own for the field's response): 15 s on 16 vCPUs (AMD EPYC).", "pydefect, finite-size charge corrections, 15 runs: 1 to 3 s each on 4 vCPUs, summing to 34 s.", "Its runs, timed or not, include those on the perfect crystal, and the semilocal search for the defect's structures."]}}